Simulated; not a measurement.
{"formula": "La2Ag3Zn4In", "space_group": "P-4m2", "property": "plasma frequency and Fermi velocity", "method": {"name": "r²SCAN", "program": "The DFT code and BoltzTraP2 26.3.1", "known_error": "In our tests on 28 metals, its plasma frequencies missed the measured ones by 13% in the median and were mostly too high, most of all in the magnets Fe and FeSn, at 1.7 and 2.6 times the measured."}, "notes": ["BoltzTraP2 interpolated the bands from 594 irreducible k-points. The sums over the Fermi surface are at 300 K, without spin–orbit coupling. The plasma frequency is Drude's, unscreened. All electrons are taken to have one mean free path λ, which isn't calculated. Correlations that make electrons heavier are left out."], "values": {"plasma_frequency_eV": 4.3, "rms_fermi_velocity_1e5_m_per_s": 4.52, "resistivity_times_mean_free_path_1e-16_ohm_m2": 13.0, "lowest_plasma_frequency_eV": 2.96, "highest_plasma_frequency_eV": 4.83, "resistivity_times_mean_free_path_along_best_axis_1e-16_ohm_m2": 10.2, "resistivity_times_mean_free_path_along_worst_axis_1e-16_ohm_m2": 28.0}, "structure": {"cell": {"a": 4.397, "c": 11.087}, "sites": [["La", "2g", 0, 0.5, 0.2569], ["Ag", "1a", 0, 0, 0], ["Ag", "2g", 0, 0.5, 0.6278], ["Zn", "1c", 0.5, 0.5, 0.5], ["Zn", "1d", 0, 0, 0.5], ["Zn", "2g", 0, 0.5, 0.8585], ["In", "1b", 0.5, 0.5, 0]], "relaxed_in": "r²SCAN", "starting_structure": "a calculated one from the Alexandria database"}, "ground_state": {"method": "r²SCAN", "program": "dft", "energy_above_hull_meV_per_atom": 54, "magnetic_order": "none"}, "notes_on_the_results": {"notes": ["The plasma frequency is 4.83 eV in the ab plane and 2.96 along c, with a root mean square of 4.30. On their own k-mesh, these sums have 0.74 states per eV and atom at the Fermi level.", "The resistivity times λ is 10.2 × 10⁻¹⁶ Ω m² in the ab plane and 28.0 along c, with a harmonic mean of 13.0."]}, "run_times": {"this_property": ["r²SCAN single point with band energies (10 atoms, 200 k-points, bands at 50 k-points): 24 s on 4 vCPUs (AMD EPYC).", "r²SCAN single point with band energies, 6 runs (10 atoms, 200 k-points): from 13 s (bands at 105 k-points) to 39 s (bands at 320 k-points) on 16 vCPUs (AMD EPYC), summing to 3.0 min.", "BoltzTraP2, band interpolation and Boltzmann transport, 4 runs (10 atoms, 8 bands): from 6 s (50 irreducible k-points) to 11 s (594 irreducible k-points) on 4 vCPUs (AMD EPYC), summing to 30 s.", "Together these used 52 vCPU-minutes."]}}